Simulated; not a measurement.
{"formula": "CaCu3Pt4O12", "space_group": "Im-3", "property": "magnetic ground state among collinear orders", "method": {"name": "r²SCAN", "program": "dft", "known_error": "On insulators without a U in our tests, it told rightly whether a magnet has a net moment or is an antiferromagnet in 124 of 135, missed measured ordered moments by 0.4 μB on average, and gave an order to 9 of 22 that really have none. Its competing phases and elements may have used one too. Put on one zero, their energies agreed within 0.13 meV per atom in nine of ten, but about one magnetic run in fifty ended in another state."}, "notes": ["The moments are spins alone, and a site's is that within a sphere whose radius is about 0.4 of its atom's shortest bond.", "The values with spin–orbit coupling rest on a further run, with no atom moved and the spins started along c. All the others leave it out.", "The measured crystal that matches it was made under high pressure, and may be only metastable at normal pressure.", "r²SCAN binds monovalent Cu in oxides too weakly against divalent Cu and the metal, by about 0.1 eV for each Cu atom in our test against measurement. So it makes Cu₂O unstable against CuO and Cu, though the real one is stable."], "caution": "Some of these results are doubtful; see the notes after them.", "values": {"magnetic_order": "antiferromagnetic", "kind_of_order_is_decided_in_this_method": true, "net_moment_μB_per_formula_unit": 0.0, "site_moments_μB": {"Cu": [0.6, -0.6], "O": [0.06, -0.06]}, "with_spin_orbit": {"sizes_of_spin_moments_μB": {"Cu": 0.61}}, "without_it_on_the_same_k_points": {"sizes_of_spin_moments_μB": {"Cu": 0.6}}, "list_of_orders": [{"order": "the ground state's order (spins opposed in 1/3 of the Cu–Cu pairs at 3.75 Å and half at 5.31 Å)", "energy_meV_per_magnetic_atom": -7.4}, {"order": "parallel spins", "energy_meV_per_magnetic_atom": 0}, {"order": "spins opposed in 2/3 of the Cu–Cu pairs at 3.75 Å and 2/3 at 5.31 Å", "energy_meV_per_magnetic_atom": 1.6}, {"order": "spins opposed in all of the Cu–Cu pairs at 3.75 Å and none at 5.31 Å", "energy_meV_per_magnetic_atom": 5.6}]}, "structure": {"cell": {"a": 7.503}, "sites": [["Ca", "2a", 0, 0, 0], ["Cu", "6b", 0, 0.5, 0.5], ["Pt", "8c", 0.25, 0.25, 0.25], ["O", "24g", 0, 0.1687, 0.3062]], "relaxed_in": "r²SCAN", "starting_structure": "a measured one from the Crystallography Open Database"}, "measured": ["The measured magnetic order is antiferromagnetic, at low temperature (quoted by Cheng et al., Physical Review B, 2011).", "A real order can be non-collinear, or repeat over a longer distance than any of the few arrangements that are calculated."], "ground_state": {"method": "r²SCAN", "program": "dft", "energy_above_hull_meV_per_atom": 38}, "notes_on_the_results": {"notes": ["By their coarse meshes of k-points, the list's energies can be several meV off.", "Spins are opposed in 1/3 of the Cu–Cu pairs at 3.75 Å and in half at 5.31 Å. The spins form (110) layers 2.7 Å apart, two up and two down.", "This is the lowest state found from six collinear starts. The list's distances and energies, per Cu, are from rougher runs with fewer k-points, on the structure relaxed from parallel spins. With the full k-points, and relaxed only where that promised a gain, this state lies 7.9 meV per Cu below parallel spins. Relaxing this order promised next to no gain, so its structure is the one to which the parallel start relaxed. The list leaves out further states, from +6.0 up.", "By our own fit to the orders' energies, the couplings compete. So a non-collinear order, which this search leaves out, may be lower.", "Without a U, the gap in r²SCAN of a compound with moments on an open d shell can be several times too narrow."]}}